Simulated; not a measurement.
{"material": "Hf0.5Zr0.5O2 with La on 12.5% of the cation sites and W on 6.25% of the cation sites, stress-free", "series": ["Hf0.5Zr0.5O2 with 4 X on cation sites and 2 W on cation sites, in a cell of 32 formula units, stress-free: the element X changes", "Hf0.5Zr0.5O2 with 2n La on cation sites and n W on cation sites, in a cell of 32 formula units, stress-free: the number n changes", "Fluorite oxides with 4 La on cation sites and 2 W on cation sites, in a cell of 32 formula units, stress-free: the host changes"], "method": "Plane-wave PAW DFT in our DFT code, with static nuclei, in a neutral periodic cell of 32 formula units, Hf13Zr13La4W2O64. Structures were searched with the learned potential PET-MAD, which also proposed the steps, and relaxed on r²SCAN+rVV10's forces at the k-point (¼, ¼, ¼). Values in r²SCAN, PBEsol and LDA are each relaxed again in that functional, on its own lattice, and HSE06's are single points on the r²SCAN+rVV10 structures. Energies, gaps and charges are taken on four k-points that include Γ, after a search for lower electronic states, which also tries spin in the main method, and in the others if the gap is narrow. A gap is between the last filled and the first empty level there, a defect's included. The smooth cutoff is centred at 570 eV, or 510 eV in HSE06. The cell's edges are free and its angles held, but for the monoclinic phase's own. The polar phase's long axis is a, its polar and spacer layers alternate along b, and its polar axis is c. Space groups are those of the pure oxides. Each phase was tested for a plateau by relaxing its atoms further, towards 0.001 eV/Å, and then its cell if they moved, and any fall of over 0.5 meV per formula unit was kept. The cations are in one fixed quasi-random arrangement. Coordinations are Hoppe's effective ones, with their weighted bond lengths. The search for the tetragonal phase leans against forms in which Hf and Zr lose their eighth bond, and of two searches for a sevenfold phase, one that keeps it whole is preferred to one that half collapses. Two cells' levels are lined up by the mean electrostatic potential at their O atoms. There is no vibrational, surface or interface energy.", "known_errors": ["The checks against measurements give mean differences, for r²SCAN+rVV10 unless another method is named. Our marks were set beforehand. A value's is in brackets, and changes between compositions or stresses have to be within 50% of their size, with 80% going the right way.", "The polar phase's lattice constants, against measured ones of HfO2 with Ce, Y or Zr and of ZrO2: 0.6% off on 16 values (mark 1%). This met our marks.", "The HSE06 gap, against a film of Hf0.5Zr0.5O2: 6% too high on 1 value (mark 10%). This met our marks.", "The tetragonal phase's energy over the monoclinic's at 0 K, against the heats of that change in hot HfO2 and ZrO2: 28% too high on 2 values (mark 30%); the change is 98% off. This missed our marks.", "Whether the dopants with which one lab found a high remanent polarisation (Y, La, Sr, Ba, Nd, Sm and Er) favour polar over monoclinic HfO2, at 6.25%, more than those with a low one (Al, Ga, In, Mg, Co and Ni): 42 of 42 pairs go the right way. This met our marks. The order within either group wasn't tested.", "Which way HfO2's phases move with more Y, Sr, Ba, Mg or Ce, against experiment: 5 of 6 go the right way. This met our marks. The wrong one is Mg's.", "Other dopants weren't checked, nor the effects of vacancies or strain.", "VASP's r²SCAN+rVV10 differs by 6% on 23 energies (of 36 meV per formula unit on average).", "In undoped crystals, on 33 energies (of 47 meV per formula unit on average), the differences from the RPA are 6% for r²SCAN+rVV10, 33% for r²SCAN, 13% for PBEsol, 35% for LDA and 50% for HSE06.", "A doped cell's stress-free phases are searched twice, the second time harder. So a lower form may remain.", "Another quasi-random arrangement of the dopants changed 84 energies between phases by 24% on average, and 28 meV per formula unit at most."], "doubts": ["Some of these results are doubtful; see the notes after them."], "energy_over_the_polar_phase_meV_per_formula_unit": {"monoclinic (P2₁/c)": {"r²SCAN+rVV10": -27.6, "r²SCAN": -45.1, "PBEsol": -34.6, "LDA": -17.1, "HSE06": -56.6, "methods_agree_on_the_sign": "yes"}, "antipolar orthorhombic (Pbca)": {"r²SCAN+rVV10": 1.8, "r²SCAN": 8.0, "PBEsol": 3.7, "LDA": 0.0, "HSE06": 10.7, "methods_agree_on_the_sign": "too close to tell"}, "tetragonal (P4₂/nmc)": {"r²SCAN+rVV10": -36.0, "r²SCAN": -41.1, "PBEsol": -34.4, "LDA": -34.4, "HSE06": -43.4, "methods_agree_on_the_sign": "yes"}}, "lowest_of_these": {"r²SCAN+rVV10": "tetragonal", "r²SCAN": "monoclinic", "PBEsol": "monoclinic or tetragonal (within 2 meV)", "LDA": "tetragonal", "HSE06": "monoclinic"}, "r²SCAN+rVV10_over_the_polar_phase_in_two_other_quasi_random_arrangements_searched_once_meV_per_formula_unit": [{"monoclinic": -15.6, "antipolar": 16.3, "tetragonal": 6.2}, {"monoclinic": 12.0, "antipolar": 1.4, "tetragonal": -13.6, "Pbcn": 4.1}], "changes": {"from": "Hf0.5Zr0.5O2, stress-free", "the monoclinic (P2₁/c) phase's energy over the polar phase's, in meV per formula unit": {"r²SCAN+rVV10": 11.3, "r²SCAN": 10.6, "PBEsol": 21.8, "LDA": 27.1, "HSE06": 9.0, "methods_agree_on_the_sign": "yes"}, "the antipolar orthorhombic (Pbca) phase's energy over the polar phase's, in meV per formula unit": {"r²SCAN+rVV10": 18.6, "r²SCAN": 21.0, "PBEsol": 17.7, "LDA": 15.9, "HSE06": 21.2, "methods_agree_on_the_sign": "yes"}, "the tetragonal (P4₂/nmc) phase's energy over the polar phase's, in meV per formula unit": {"r²SCAN+rVV10": -89.9, "r²SCAN": -97.5, "PBEsol": -84.9, "LDA": -73.6, "HSE06": -97.6, "methods_agree_on_the_sign": "yes"}, "the polar phase's gap, in eV": {"r²SCAN+rVV10": -1.71, "r²SCAN": -1.68, "PBEsol": -1.53, "LDA": -1.61, "HSE06": -1.82, "methods_agree_on_the_sign": "yes"}, "the polar phase's last filled and first empty levels, in eV": {"HSE06": [0.08, -1.73]}}, "phases": {"polar orthorhombic (Pca2₁)": {"search": "PET-MAD relaxed 51 starts, of which 50 kept this phase, and r²SCAN+rVV10 refined 2.", "r²SCAN+rVV10": {"a_b_c_A": [5.333, 5.122, 5.142], "volume_per_cation_site_A3": 35.11, "by_element": {"La": {"coordination": 6.8, "bond_A": 2.385, "bader_charge_e": 2.15}, "Hf": {"coordination": 6.5, "bond_A": 2.132, "bader_charge_e": 2.73}, "Zr": {"coordination": 6.4, "bond_A": 2.143, "bader_charge_e": 2.68}, "W": {"coordination": 5.2, "bond_A": 1.907, "bader_charge_e": 3.1}, "O": {"coordination": 3.1, "bond_A": 2.123, "bader_charge_e": -1.33}}, "mean_anion_shifts_from_fluorite_A": {"tetragonal_along_a": 0.357, "polar_along_c": 0.252, "antipolar_along_c": 0.253}, "rms_shift_from_the_pure_phase_A": 0.18}, "r²SCAN": {"a_b_c_A": [5.373, 5.128, 5.165]}, "PBEsol": {"a_b_c_A": [5.32, 5.114, 5.135]}, "LDA": {"a_b_c_A": [5.263, 5.073, 5.095]}, "gap_eV": {"r²SCAN+rVV10": 2.87, "r²SCAN": 2.9, "PBEsol": 2.5, "LDA": 2.44, "HSE06": 3.9}}, "monoclinic (P2₁/c)": {"search": "PET-MAD relaxed 51 starts, of which 51 kept this phase, and r²SCAN+rVV10 refined 2.", "r²SCAN+rVV10": {"a_b_c_A": [5.466, 5.211, 5.142], "angles_deg": [90.0, 90.0, 96.2], "volume_per_cation_site_A3": 36.4, "by_element": {"La": {"coordination": 6.8, "bond_A": 2.399, "bader_charge_e": 2.16}, "Hf": {"coordination": 6.1, "bond_A": 2.106, "bader_charge_e": 2.72}, "Zr": {"coordination": 6.1, "bond_A": 2.129, "bader_charge_e": 2.69}, "W": {"coordination": 5.7, "bond_A": 1.911, "bader_charge_e": 3.17}, "O": {"coordination": 2.9, "bond_A": 2.106, "bader_charge_e": -1.33}}}, "r²SCAN": {"a_b_c_A": [5.495, 5.227, 5.162], "angles_deg": [90.0, 90.0, 96.5]}, "PBEsol": {"a_b_c_A": [5.443, 5.205, 5.162], "angles_deg": [90.0, 90.0, 97.3]}, "LDA": {"a_b_c_A": [5.379, 5.163, 5.121], "angles_deg": [90.0, 90.0, 97.4]}, "gap_eV": {"r²SCAN+rVV10": 3.06, "r²SCAN": 3.16, "PBEsol": 2.78, "LDA": 2.66, "HSE06": 4.09}, "last_filled_and_first_empty_levels'_shifts_from_the_polar_phase_eV": {"HSE06": [0.02, 0.21]}}, "antipolar orthorhombic (Pbca)": {"search": "PET-MAD relaxed 51 starts, of which 51 kept this phase, and r²SCAN+rVV10 refined 2.", "r²SCAN+rVV10": {"a_b_c_A": [5.301, 5.098, 5.139], "volume_per_cation_site_A3": 34.72, "by_element": {"La": {"coordination": 6.9, "bond_A": 2.384, "bader_charge_e": 2.15}, "Hf": {"coordination": 6.6, "bond_A": 2.139, "bader_charge_e": 2.73}, "Zr": {"coordination": 6.6, "bond_A": 2.15, "bader_charge_e": 2.68}, "W": {"coordination": 5.8, "bond_A": 1.944, "bader_charge_e": 3.11}, "O": {"coordination": 3.2, "bond_A": 2.132, "bader_charge_e": -1.33}}}, "r²SCAN": {"a_b_c_A": [5.312, 5.115, 5.156]}, "PBEsol": {"a_b_c_A": [5.289, 5.092, 5.132]}, "LDA": {"a_b_c_A": [5.246, 5.048, 5.089]}, "gap_eV": {"r²SCAN+rVV10": 2.76, "r²SCAN": 2.8, "PBEsol": 2.41, "LDA": 2.35, "HSE06": 3.79}, "last_filled_and_first_empty_levels'_shifts_from_the_polar_phase_eV": {"HSE06": [0.09, -0.02]}}, "tetragonal (P4₂/nmc)": {"search": "PET-MAD relaxed 51 starts, of which 51 kept this phase, and r²SCAN+rVV10 refined 3.", "r²SCAN+rVV10": {"a_b_c_A": [5.351, 5.2, 5.098], "volume_per_cation_site_A3": 35.46, "by_element": {"La": {"coordination": 7.6, "bond_A": 2.431, "bader_charge_e": 2.17}, "Hf": {"coordination": 6.0, "bond_A": 2.103, "bader_charge_e": 2.72}, "Zr": {"coordination": 6.6, "bond_A": 2.157, "bader_charge_e": 2.69}, "W": {"coordination": 5.5, "bond_A": 1.897, "bader_charge_e": 3.15}, "O": {"coordination": 3.0, "bond_A": 2.118, "bader_charge_e": -1.33}}, "rms_shift_from_the_pure_phase_A": 0.34, "share_of_Hf_and_Zr_with_eight_bonds_of_those_that_vacancies_allow": 0.27}, "r²SCAN": {"a_b_c_A": [5.391, 5.22, 5.105]}, "PBEsol": {"a_b_c_A": [5.333, 5.192, 5.094]}, "LDA": {"a_b_c_A": [5.251, 5.139, 5.064]}, "gap_eV": {"r²SCAN+rVV10": 3.33, "r²SCAN": 3.4, "PBEsol": 2.98, "LDA": 2.87, "HSE06": 4.38}, "last_filled_and_first_empty_levels'_shifts_from_the_polar_phase_eV": {"HSE06": [-0.06, 0.41]}}, "non-polar orthorhombic (Pbcn)": {"search": "PET-MAD relaxed 51 starts, of which 9 kept this phase, and r²SCAN+rVV10 refined 2.", "not_found": "In r²SCAN+rVV10 it relaxed to a structure nearer to the tetragonal phase. It ended 0.34 Å rms from the pure tetragonal phase, with 3 atoms over 0.7 Å from its sites, and 24% of the way to the polar phase. That end lies at -36.0 meV per formula unit from the polar phase."}}, "r²SCAN+rVV10_structure_of_the_polar_phase": {"cell_A": [[10.666, 0.0, 0.0], [0.0, 10.243, 0.0], [0.0, 0.0, 10.284]], "fractional_positions": {"La": "0.0106 0.9999 0.9945; 0.5023 0.4992 0.5111; 0.4937 0.7535 0.7546; 0.7406 0.5018 0.2518", "Hf": "0.0128 0.0106 0.5026; 0.9900 0.2461 0.7480; 0.0148 0.5172 0.4994; 0.9793 0.7459 0.2575; 0.2612 0.2398 0.4992; 0.2605 0.7458 0.4982; 0.4864 0.2393 0.7546; 0.5132 0.5065 0.9939; 0.4869 0.7431 0.2452; 0.7352 0.0178 0.7423; 0.7709 0.2406 0.9996; 0.7769 0.2481 0.5094; 0.7644 0.7346 0.9968", "Zr": "0.9859 0.2422 0.2513; 0.0138 0.5053 0.9981; 0.9811 0.7431 0.7461; 0.2277 0.0011 0.2561; 0.2358 0.0118 0.7447; 0.2616 0.2435 0.9909; 0.2315 0.5145 0.7462; 0.2703 0.7417 0.0029; 0.5257 0.0070 0.0015; 0.5077 0.0027 0.4983; 0.7399 0.0055 0.2511; 0.7397 0.5063 0.7542; 0.7602 0.7474 0.5000", "W": "0.2333 0.5098 0.2457; 0.4859 0.2283 0.2543", "O": "0.1457 0.1499 0.1333; 0.1121 0.1443 0.3806; 0.1363 0.1456 0.6214; 0.1279 0.1564 0.8659; 0.0729 0.4215 0.1900; 0.1922 0.4153 0.4112; 0.0768 0.4063 0.6645; 0.1803 0.4076 0.9254; 0.1520 0.6311 0.1304; 0.1124 0.6423 0.3699; 0.1275 0.6502 0.6203; 0.1111 0.6391 0.8748; 0.0773 0.8945 0.1866; 0.1738 0.9100 0.4295; 0.0621 0.9138 0.6774; 0.1953 0.8929 0.9069; 0.3971 0.1301 0.1309; 0.3596 0.1006 0.3721; 0.3855 0.1230 0.6188; 0.3696 0.1008 0.8766; 0.3022 0.3650 0.1759; 0.4217 0.3204 0.3928; 0.3281 0.3557 0.6570; 0.4259 0.3392 0.9259; 0.3845 0.5948 0.1331; 0.3436 0.6110 0.3602; 0.3571 0.6191 0.6276; 0.3633 0.5997 0.8850; 0.3191 0.8436 0.1830; 0.4300 0.8367 0.4255; 0.3157 0.8675 0.6500; 0.4348 0.8397 0.9613; 0.6408 0.1416 0.1238; 0.5983 0.1402 0.3589; 0.6398 0.1590 0.6186; 0.6159 0.1426 0.8719; 0.5448 0.3723 0.1751; 0.6753 0.3854 0.4333; 0.5738 0.4065 0.7140; 0.6807 0.4039 0.9518; 0.6184 0.6458 0.1192; 0.6140 0.6645 0.3760; 0.6523 0.6362 0.6272; 0.6273 0.6297 0.8830; 0.5696 0.9127 0.1821; 0.6801 0.9207 0.4311; 0.5695 0.9391 0.6711; 0.6773 0.9031 0.9170; 0.8796 0.1085 0.1367; 0.8617 0.1180 0.3789; 0.8909 0.1106 0.6267; 0.8578 0.1200 0.8648; 0.8467 0.3417 0.1523; 0.9334 0.3553 0.4194; 0.8300 0.3467 0.6744; 0.9377 0.3422 0.9173; 0.8998 0.6243 0.1189; 0.8728 0.6216 0.3864; 0.8893 0.6076 0.6277; 0.8659 0.5941 0.8791; 0.8167 0.8444 0.1695; 0.9239 0.8579 0.4177; 0.8143 0.8498 0.6705; 0.9148 0.8250 0.9111"}}, "notes_on_the_results": {"doubts": ["The cell that is listed as the monoclinic phase is strongly distorted, and lies 41% of the way to the tetragonal phase.", "The cell that is listed as tetragonal is so only on average. It has distorted with the cell's own period, and only 27% of the Hf and Zr that could have eight bonds keep them. An undistorted tetragonal phase would lie higher."]}, "run_times": ["one phase's search with PET-MAD, and its r²SCAN+rVV10 relaxations in our DFT code, 20 runs (96 atoms): 162 to 897 s each on 8 vCPUs (AMD EPYC, AMD EPYC 9755, Intel Xeon).", "tighter r²SCAN+rVV10 relaxations of the phases in our DFT code, 13 runs (96 atoms): 61 to 123 s each on 8 vCPUs (AMD EPYC 9755).", "r²SCAN+rVV10 single points in our DFT code, with a search for lower electronic states and Bader charges (96 atoms): 1,839 s on 8 vCPUs (AMD EPYC 9755).", "the phases, bands and saddle relaxed again in r²SCAN, in our DFT code, with steps from PET-MAD (96 atoms): 1,353 s on 8 vCPUs (AMD EPYC 9755).", "tighter r²SCAN relaxations of the phases in our DFT code (96 atoms): 327 s on 8 vCPUs (AMD EPYC 9755).", "r²SCAN single points in our DFT code, with a search for lower electronic states (96 atoms): 569 s on 8 vCPUs (AMD EPYC 9755).", "the phases, bands and saddle relaxed again in PBEsol, in our DFT code, with steps from PET-MAD (96 atoms): 1,347 s on 8 vCPUs (AMD EPYC 9755).", "tighter PBEsol relaxations of the phases in our DFT code (96 atoms): 294 s on 8 vCPUs (AMD EPYC 9755).", "PBEsol single points in our DFT code, with a search for lower electronic states (96 atoms): 233 s on 8 vCPUs (AMD EPYC 9755).", "the phases, bands and saddle relaxed again in LDA, in our DFT code, with steps from PET-MAD (96 atoms): 1,863 s on 8 vCPUs (AMD EPYC 9755).", "tighter LDA relaxations of the phases in our DFT code (96 atoms): 204 s on 8 vCPUs (AMD EPYC 9755).", "LDA single points in our DFT code, with a search for lower electronic states (96 atoms): 147 s on 8 vCPUs (AMD EPYC 9755).", "HSE06 single points in our DFT code, with a search for lower electronic states, 2 runs (96 atoms): 69 s each on one H100.", "r²SCAN+rVV10 single points in our DFT code, with a search for lower electronic states, 2 runs (96 atoms): 300 to 320 s each on 8 vCPUs (AMD EPYC 9755)."]}